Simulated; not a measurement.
{"formula": "LaTiMnGe2", "space_group": "I-4m2", "property": "relaxed structure and formation energy", "method": {"name": "r²SCAN", "program": "dft", "known_error": "On magnetic metals in our tests, it missed measured formation enthalpies by 0.08 eV per atom and volumes by 2% on average. Its competing phases and elements may have used any of our builds. Put on one zero, their energies agreed within 0.13 meV per atom in nine of ten, but about one magnetic run in fifty ended in another state."}, "notes": ["A learned potential took the relaxation's first steps, and DFT finished it. No distortion of lower symmetry was looked for, except any that an order of spins or orbitals brings, so the crystal may be unstable against one.", "The hull is built from a list of measured and predicted phases of these elements, in the same method. Most of those were relaxed by a learned potential and then loosely by DFT, which in a few left the potential's cell as it was.", "In our tests the cohesive energies of 22 transition metals missed by 0.4 eV per atom on average, and a compound carries its elements' errors in proportion.", "The states at the Fermi level are averaged over about 0.1 eV.", "Our list of phases has no other structure of this formula, so none was compared.", "r²SCAN can give a metal moments that are too large, or that the real one lacks, and can choose the wrong order."], "values": {"formation_energy_eV_per_atom": -0.708, "energy_above_hull_meV_per_atom": 32, "cohesive_energy_eV_per_atom": 4.63, "band_gap_eV": 0.0, "states_at_fermi_level_per_eV_per_atom": 0.35, "unenhanced_sommerfeld_coefficient_mJ_per_K2_per_mol_of_atoms": 0.82, "density_g_per_cm3": 6.35, "volume_Å3_per_atom": 20.23, "magnetic_order": "antiferromagnetic", "kind_of_order_is_decided_in_this_method": true, "net_moment_μB_per_formula_unit": 0.0, "dimensions_of_bonding": 3, "is_polar": false, "nearest_neighbours_Å": {"Mn–Ge": 2.6, "Ti–Ge": 2.6, "La–Ge": 3.25}, "neighbours": {"La": "8 Ge at 3.25 Å, 4 Ti at 3.56 Å and 4 Mn at 3.56 Å", "Ti": "4 Ge at 2.60 Å, 4 Mn at 2.96 Å and 4 La at 3.56 Å", "Mn": "4 Ge at 2.60 Å, 4 Ti at 2.96 Å and 4 La at 3.56 Å", "Ge": "2 Ti at 2.60 Å, 2 Mn at 2.60 Å, 1 Ge at 2.68 Å and 4 La at 3.25 Å"}, "lowest_mixture_of_other_formulas": [{"formula": "LaMn2Ge2", "space_group": "I4/mmm", "share_of_atoms": 0.5, "formation_energy_eV_per_atom": -0.653, "structure_is_from": "the Materials Project"}, {"formula": "Ti5Ge3", "space_group": "P6_3/mcm", "share_of_atoms": 0.32, "formation_energy_eV_per_atom": -0.75, "structure_is_from": "the Materials Project"}, {"formula": "La4Ge3", "space_group": "I-43d", "share_of_atoms": 0.14, "formation_energy_eV_per_atom": -0.974, "structure_is_by_analogy": true}, {"formula": "LaGe", "space_group": "Cmcm", "share_of_atoms": 0.04, "formation_energy_eV_per_atom": -0.942, "structure_is_from": "the Materials Project"}], "energy_above_that_mixture_meV_per_atom": 32}, "structure": {"cell": {"a": 4.191, "c": 11.516}, "sites": [["La", "2a", 0, 0, 0], ["Ti", "2c", 0, 0.5, 0.25], ["Mn", "2d", 0, 0.5, 0.75], ["Ge", "4e", 0, 0, 0.3835]], "relaxed_in": "r²SCAN", "before_relaxation": {"source": "a calculated one from the Alexandria database", "space_group": "I-4m2", "cell": {"a": 4.141, "c": 11.463}, "sites": [["La", "2a", 0, 0, 0], ["Ti", "2c", 0, 0.5, 0.25], ["Mn", "2d", 0, 0.5, 0.75], ["Ge", "4e", 0, 0, 0.3833]]}}, "notes_on_the_results": {"notes": ["The formation energy is relative to double hcp La, ω-Ti (lower in r²SCAN than its usual form), antiferromagnetic δ-Mn (lower in r²SCAN than its usual form) and diamond Ge."]}, "run_times": {"relaxation_and_ground_state": ["The learned potential PET-OMat, first guess at the structure, which DFT may not use (5 atoms): 7 s on 4 vCPUs (AMD EPYC).", "r²SCAN single point, 2 runs (5 atoms, spin-polarised): 43 s (288 k-points, light settings) and 45 s (100 k-points) on 4 vCPUs (Intel Xeon).", "r²SCAN relaxation (5 atoms, 400 k-points, spin-polarised, 5 steps): 35 s on 4 vCPUs (Intel Xeon).", "r²SCAN relaxation (10 atoms, 196 k-points, spin-polarised, 5 steps): 22 s on 16 vCPUs (Intel Xeon).", "r²SCAN single point, 4 runs (spin-polarised): from 12 s (5 atoms, 288 k-points, light settings) to 95 s (10 atoms, 144 k-points, light settings) on 4 vCPUs (Intel Xeon), summing to 2.8 min.", "r²SCAN single point, 2 runs (10 atoms, spin-polarised): 16 s (144 k-points, light settings) and 16 s (432 k-points) on 16 vCPUs (Intel Xeon).", "r²SCAN single point with band energies (10 atoms, 432 k-points, bands at 121 k-points, spin-polarised): 42 s on 16 vCPUs (Intel Xeon).", "Together these used 46 vCPU-minutes."]}}